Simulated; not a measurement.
{"formula": "Au2CuAl", "space_group": "P4/mmm", "property": "orbital make-up of the electronic states", "method": {"name": "r²SCAN, with Löwdin's projections of the states", "program": "our DFT code", "known_error": "In our tests on 61 crystals, our DFT code and VASP agreed within 0.05 eV on a centre and 1 point on a share nine times in ten, but another choice of orbitals often changes a share by 10 to 60% of itself, and typically moves a centre by 0.1 eV, or by 0.3 for an early metal's d and 0.7 for a metal's p."}, "notes": ["Our DFT code projects the states on free atoms' orbitals, made orthogonal by Löwdin's method, and our own script averages over energy, so counts and shares are approximate.", "A shell's centre is the mean energy of the middle 80% of its filled states, over all its element's atoms, and its marks are the means around their 10% and 90% points. Its count includes its share of the bonds, so a formally empty shell has one too.", "Energies are from the Fermi level, and states are counted down to −12 eV, or −17 for Al 3p. A shell may have gaps between its marks, so its centre is a mean and needn't be a level. Weight in a distant band can pull a mark far out, and the centre too.", "Densities of states are of both spins, and are converged to about 5%, except beside narrow peaks and in dips. Those at the Fermi level are averaged over about 0.1 eV, so beside a steep edge they take in its tail.", "The rest of the states lies in shells that aren't named, such as most elements' outer s, or in no orbital, as between the atoms. Most metals' empty p shells aren't projected on, so their neighbours' counts and shares take in part of that weight.", "These states are calculated without spin–orbit coupling, which would split Au 5d."], "structure": {"cell": {"a": 4.274, "c": 3.327}, "sites": [["Au", "2e", 0, 0.5, 0.5], ["Cu", "1a", 0, 0, 0], ["Al", "1c", 0.5, 0.5, 0]], "relaxed_in": "r²SCAN", "starting_structure": "a calculated one from the Open Quantum Materials Database"}, "values": {"filled_shells": {"Au 5d": {"electrons_per_atom": 9.7, "centre_eV": -5.44, "lower_mark_eV": -7.0, "upper_mark_eV": -3.2}, "Cu 3d": {"electrons_per_atom": 9.8, "centre_eV": -2.74, "lower_mark_eV": -4.6, "upper_mark_eV": -2.0}, "Al 3p": {"electrons_per_atom": 2.6, "centre_eV": -4.6, "lower_mark_eV": -8.4, "upper_mark_eV": -0.6}}, "states_at_the_fermi_level_per_eV_per_atom": 0.25, "mean_states_per_eV_per_atom_in_ranges_from_the_fermi_level": {"−1.5 to 0 eV": 0.31, "−0.3 to 0 eV": 0.28, "0 to 0.3 eV": 0.24, "0 to 1.5 eV": 0.23}, "shares_at_the_fermi_level_percent": {"Al 3p": 36, "Au 5d": 15, "Cu 3d": 10, "the rest": 39}, "states_at_the_fermi_level_per_eV_per_atom_of_its_element": {"Au 5d": 0.077, "Cu 3d": 0.1, "Al 3p": 0.37}}, "ground_state": {"method": "r²SCAN", "program": "our DFT code", "energy_above_hull_meV_per_atom": 23, "magnetic_order": "none"}, "notes_on_the_results": {"notes": ["Within 1.5 eV of the Fermi level the density of states, per eV and atom and averaged over about 0.1 eV, is highest (0.34) at −0.80 eV. Within 1.5 eV of the Fermi level it is lowest (0.21) at +0.80 eV.", "The remaining notes are on the crystal's structure and ground state.", "The crystal lies 23 meV per atom above another structure of this formula, one from the Materials Project in space group Fm-3m."]}, "run_times": {"this_property": ["Our DFT code, r²SCAN single point with density of states (4 atoms, 704 k-points, 4,500-point k-mesh for the density of states): 24 s on 4 vCPUs (Intel Xeon)."]}}